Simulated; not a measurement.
{"formula": "BaPt4Ge12", "space_group": "Im-3", "property": "phonon spectrum", "method": {"name": "harmonic phonons by finite displacements in r²SCAN", "program": "The DFT code for the forces and phonopy 4.13 for the interpolation, with our own scripts for the force constants and sums", "known_error": "In our tests on crystals that r²SCAN makes metals without moments, the entropy at 298 K was typically 2% from the measured one and at worst 13% too low (13 crystals), the highest optical frequency at Γ, without any longitudinal shift, typically 4% and at worst 14% (14), and the zone's boundary wasn't tested."}, "notes": ["The force constants are from frozen waves at 3 distinct wavevectors, on a superlattice that is at least 15 Å across.", "The electrons are smeared by 0.15 eV, which weakens any anomaly that comes from the Fermi surface.", "The sums over the modes are given whether or not the crystal survives to each temperature, and leave out anharmonicity, thermal expansion and the electrons' part.", "The k-points can move a metal's low modes far: in our tests a denser mesh raised one by half in one metal, and made a large imaginary one real in another.", "An instability that the Fermi surface causes between the calculated wavevectors could be missed, as could a weak one to a uniform strain.", "The Debye temperature is that of a Debye spectrum with the same mean frequency, and can lie far from the usual one, which rests on the sound waves.", "The dispersion's lines are in the reciprocal axes of the conventional cell, and run from Γ up to the wave that doubles the primitive cell. A point with * is interpolated, which is least sure for the lowest branches, and can make a real mode imaginary.", "The values leave out spin–orbit coupling."], "values": {"has_imaginary_modes": false, "highest_frequency_cm-1": 228, "optical_frequencies_at_gamma_cm-1": [65, 72, 72, 72, 81, 81, 81, 92, 92, 95, 95, 95, 101, 101, 101, 116, 116, 116, 126, 126, 126, 136, 136, 138, 138, 138, 152, 162, 162, 162, 172, 172, 172, 188, 194, 194, 194, 199, 199, 199, 207, 207, 213, 213, 219, 219, 219, 228], "frequencies_at_zone_boundary_cm-1": {"N": [41, 48, 55, 56, 65, 71, 76, 79, 80, 86, 90, 90, 92, 93, 99, 107, 108, 109, 113, 114, 114, 120, 122, 128, 134, 135, 139, 140, 141, 147, 149, 155, 158, 177, 179, 181, 186, 190, 192, 193, 197, 198, 200, 203, 204, 214, 215, 215, 217, 218, 224], "H": [49, 49, 49, 56, 56, 56, 73, 73, 73, 87, 87, 87, 90, 90, 90, 112, 112, 113, 113, 113, 114, 123, 123, 123, 137, 143, 143, 143, 152, 152, 152, 156, 156, 163, 163, 188, 188, 188, 190, 190, 190, 205, 205, 205, 208, 210, 216, 216, 216, 218, 218]}, "dispersion_cm-1": {"(ζ, 0, 0)": {"ζ = 0": [0, 0, 0, 65, 72, 72, 72, 81, 81, 81, 92, 92, 95, 95, 95, 101, 101, 101, 116, 116, 116, 126, 126, 126, 136, 136, 138, 138, 138, 152, 162, 162, 162, 172, 172, 172, 188, 194, 194, 194, 199, 199, 199, 207, 207, 213, 213, 219, 219, 219, 228], "ζ = 1/2*": [26, 34, 60, 64, 66, 71, 72, 78, 78, 85, 88, 89, 90, 94, 96, 100, 107, 109, 109, 113, 122, 122, 124, 132, 132, 136, 138, 140, 142, 151, 152, 157, 161, 167, 181, 181, 185, 189, 192, 193, 197, 200, 202, 204, 207, 214, 215, 216, 217, 217, 225], "ζ = 1": [49, 49, 49, 56, 56, 56, 73, 73, 73, 87, 87, 87, 90, 90, 90, 112, 112, 113, 113, 113, 114, 123, 123, 123, 137, 143, 143, 143, 152, 152, 152, 156, 156, 163, 163, 188, 188, 188, 190, 190, 190, 205, 205, 205, 208, 210, 216, 216, 216, 218, 218]}, "(ζ, ζ, 0)": {"ζ = 0": [0, 0, 0, 65, 72, 72, 72, 81, 81, 81, 92, 92, 95, 95, 95, 101, 101, 101, 116, 116, 116, 126, 126, 126, 136, 136, 138, 138, 138, 152, 162, 162, 162, 172, 172, 172, 188, 194, 194, 194, 199, 199, 199, 207, 207, 213, 213, 219, 219, 219, 228], "ζ = 1/4*": [21, 29, 51, 62, 72, 72, 76, 76, 82, 84, 84, 87, 92, 94, 96, 102, 103, 104, 116, 117, 122, 122, 128, 128, 131, 133, 136, 138, 139, 152, 155, 157, 161, 173, 177, 180, 186, 191, 192, 193, 199, 201, 202, 203, 206, 214, 214, 217, 217, 219, 226], "ζ = 1/2": [41, 48, 55, 56, 65, 71, 76, 79, 80, 86, 90, 90, 92, 93, 99, 107, 108, 109, 113, 114, 114, 120, 122, 128, 134, 135, 139, 140, 141, 147, 149, 155, 158, 177, 179, 181, 186, 190, 192, 193, 197, 198, 200, 203, 204, 214, 215, 215, 217, 218, 224]}, "(ζ, ζ, ζ)": {"ζ = 0": [0, 0, 0, 65, 72, 72, 72, 81, 81, 81, 92, 92, 95, 95, 95, 101, 101, 101, 116, 116, 116, 126, 126, 126, 136, 136, 138, 138, 138, 152, 162, 162, 162, 172, 172, 172, 188, 194, 194, 194, 199, 199, 199, 207, 207, 213, 213, 219, 219, 219, 228], "ζ = 1/2*": [56, 56, 56, 62, 62, 65, 65, 65, 84, 84, 84, 92, 101, 101, 101, 111, 111, 111, 116, 116, 116, 117, 119, 119, 135, 135, 135, 145, 145, 146, 146, 146, 149, 180, 180, 180, 191, 195, 195, 195, 195, 195, 200, 200, 200, 214, 214, 214, 220, 220, 220], "ζ = 1": [49, 49, 49, 56, 56, 56, 73, 73, 73, 87, 87, 87, 90, 90, 90, 112, 112, 113, 113, 113, 114, 123, 123, 123, 137, 143, 143, 143, 152, 152, 152, 156, 156, 163, 163, 188, 188, 188, 190, 190, 190, 205, 205, 205, 208, 210, 216, 216, 216, 218, 218]}}, "density_of_states": {"bin_width_cm-1": 20, "percent_of_modes": [0, 2, 5, 9, 13, 13, 12, 11, 4, 13, 16, 2]}, "mean_frequency_cm-1": 138, "mean_frequency_by_element_cm-1": {"Ba": 97, "Pt": 113, "Ge": 150}, "debye_temperature_of_the_mean_frequency_K": 265, "widest_gap_cm-1": 0, "zero_point_energy_meV_per_atom": 25.7, "vibrational_free_energy_meV_per_atom": {"50 K": 25, "100 K": 20, "200 K": -3, "298 K": -37, "600 K": -185, "1000 K": -441}, "vibrational_entropy_J_per_K_mol_atoms": {"50 K": 4.7, "100 K": 14.2, "200 K": 28.6, "298 K": 37.9, "600 K": 55.0, "1000 K": 67.6}, "isochoric_heat_capacity_J_per_K_mol_atoms": {"50 K": 9.2, "100 K": 17.9, "200 K": 22.8, "298 K": 23.9, "600 K": 24.7, "1000 K": 24.8}, "isochoric_specific_heat_at_298_K_J_per_g_K": 0.227, "mean_on_site_force_constant_N_per_m": {"Ba": 84, "Pt": 176, "Ge": 108}, "rms_displacement_along_one_axis_at_298_K_Å": {"Ba": 0.093, "Pt": 0.082, "Ge": 0.097}, "rms_displacement_along_one_axis_at_0_K_Å": {"Ba": 0.038, "Pt": 0.031, "Ge": 0.043}}, "measured": ["Measured: Debye temperature 209 K (polycrystal, calorimetric, T^3 term of low-temperature heat capacity).", "Measured: Debye temperature 247 K (polycrystal, calorimetric, T^3 term of the normal-state heat capacity below 6 K).", "Measured: Debye temperature 247 K (filled skutterudite, calorimetric, specific heat)."], "structure": {"cell": {"a": 8.717}, "sites": [["Ba", "2a", 0, 0, 0], ["Pt", "8c", 0.25, 0.25, 0.25], ["Ge", "24g", 0, 0.1518, 0.3566]], "relaxed_in": "r²SCAN", "starting_structure": "a calculated one from the Materials Project"}, "ground_state": {"method": "r²SCAN", "program": "dft", "energy_above_hull_meV_per_atom": 11, "magnetic_order": "none"}, "notes_on_the_results": {"notes": ["The zone's boundary is listed only where a wave doubles the cell. The softest mode there has 50% of its kinetic energy on Ge and 43% on Pt, and moves the atoms mostly across the wavevector. Pt moves furthest.", "The spectrum has no gap wider than 6 cm⁻¹."]}, "run_times": {"this_property": ["r²SCAN single point (17 atoms, 256 k-points): 29 s on 4 vCPUs (AMD EPYC).", "r²SCAN single point, 24 runs: from 38 s (17 atoms, 256 k-points) to 2.1 min (34 atoms, 128 k-points) on 16 vCPUs (AMD EPYC), summing to 35 min.", "phonopy, phonon spectrum and thermal properties from given force constants (17 atoms): 2 s on 4 vCPUs (AMD EPYC).", "phonopy, phonon density of states from given force constants (17 atoms): 2 s on 4 vCPUs (AMD EPYC).", "phonopy, phonon dispersion from given force constants (17 atoms): 2 s on 4 vCPUs (AMD EPYC).", "Together these used 9.3 vCPU-hours."]}}